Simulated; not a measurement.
{"formula": "RhSi", "space_group": "P2_1/c", "property": "relaxed structure and ground state", "method": {"name": "PBE+D3", "program": "dft", "in_general": "The crystal is relaxed with density functional theory in a plane-wave PAW code, using PBE+D3, with spin. That is PBE, a GGA functional, with the D3(BJ) correction for dispersion forces. DFT starts from a learned potential's guess (PET-MAD or PET-OMat) where that lies near the starting structure, and from the starting structure too where the guess goes far. A few collinear magnetic orders are tried wherever a moment survives, and the relaxation keeps the starting symmetry unless such an order lowers it. All this is at 0 K, for perfectly ordered crystals, without zero-point energy, spin–orbit coupling or a Hubbard U."}, "values": {"volume_Å3_per_atom": 12.91, "density_g_per_cm3": 8.42, "formation_energy_eV_per_atom": -0.896, "band_gap_eV": 0.0, "magnetic_order": "none"}, "structure": {"cell": {"a": 4.571, "b": 4.576, "c": 5.513, "beta": 116.4}, "sites": [["Rh", "4e", 0.1994, 0.1465, 0.388], ["Si", "4e", 0.2941, 0.6476, 0.5679]], "relaxed_in": "PBE+D3", "starting_structure": "a measured one from the Crystallography Open Database", "before_relaxation": {"space_group": "P2_1/c", "cell": {"a": 4.588, "b": 4.568, "c": 5.535, "beta": 115.92}, "sites": [["Rh", "4e", 0.1994, 0.1499, 0.3994], ["Si", "4e", 0.303, 0.638, 0.606]]}}, "measured": ["Measured at an unlisted temperature: a = 4.588 Å, b = 4.568 Å, c = 5.535 Å and β = 115.92° (Schellenberg et al., Journal of the Less-Common Metals 109, 261, 1985; COD 1540903). The relaxed volume is 1.0% smaller. In the measured cell, the relaxed fractional coordinates put every atom within 0.21 Å of its measured place."], "notes_on_the_results": {"notes": ["Relaxed RhSi: space group P2_1/c, 8 atoms in the primitive cell, 12.91 Å³ per atom, 8.42 g/cm³", "Neighbours: Rh has 7 Si (6 at 2.41 to 2.55 and 1 at 2.86 Å) and 6 Rh at 2.80 to 2.94 Å. Si has 7 Rh (6 at 2.41 to 2.55 and 1 at 2.86 Å) and 2 Si at 2.68 and 2.80 Å.", "DFT ends in this structure both from the starting structure and from a learned potential's guess.", "Formation energy: −0.896 eV per atom, from fcc Rh (space group Fm-3m) and Si (space group Fd-3m).", "Magnetism: no moments. No lower state came from starting with parallel spins.", "Band gap (PBE+D3): none, as the valence and conduction bands overlap, by at least 0.43 eV. The density of states at the Fermi level, averaged over about 0.1 eV, is 0.07 per eV per atom."]}, "run_times": {"this_calculation": ["PBE+D3 single point, 6 runs (8 atoms): from 6 s (100 k-points, spin-polarised) to 14 s (864 k-points) on 4 vCPUs (AMD EPYC), summing to 50 s.", "PBE+D3 relaxation (8 atoms, 350 k-points, 7 steps): 6 s on 16 vCPUs (AMD EPYC).", "PBE+D3 relaxation (8 atoms, 150 k-points, 6 steps): 8 s on 4 vCPUs (AMD EPYC).", "PBE+D3 single point with band energies, 2 runs (8 atoms, 420 k-points): 6 s (bands at 574 k-points) and 16 s (bands at 1,983 k-points) on 16 vCPUs (AMD EPYC).", "PBE+D3 single point with band energies, 2 runs (8 atoms, 420 k-points): 9 s (bands at 28 k-points) and 9 s (bands at 11 k-points) on 4 vCPUs (AMD EPYC).", "s-dftd3, D3 dispersion energies at several volumes (8 atoms): 2 s on 4 vCPUs (AMD EPYC).", "Together these used 13 vCPU-minutes."]}}